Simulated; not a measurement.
{"formula": "Cu5Sn", "space_group": "F-43m", "property": "electric field gradients and quadrupole couplings", "method": {"name": "r²SCAN", "program": "dft", "known_error": "In our tests on 74 crystals, 83 quadrupole couplings of various elements lay typically 10% from the measured ones, and within 25% four times in five, though small ones can be far off."}, "notes": ["The gradients are for atoms at rest. Vzz is the tensor's principal value of largest size. A coupling is the size of eQVzz/h, for the isotope's tabulated quadrupole moment Q (Stone, IAEA, INDC(NDS)-0833, 2021). A site's number counts its element's sites in the structure's order.", "Spin–orbit coupling is left out, which can move the gradients at and beside Sn. In our tests it moved some heavy elements' by next to nothing, and Bi's in Bi₂Se₃ by over half.", "The remaining notes are on the crystal's structure and ground state.", "r²SCAN puts grey tin, the reference for Sn, about 0.1 eV per atom too far below white tin, the metal (against the real difference in Mehl et al., arXiv:2010.07168). So a metal's formation energy can be about 0.1 eV too high for each Sn atom, as our fit to measured intermetallics also finds, with a wide scatter. That changes its energy above the hull only where elemental Sn is a competing phase."], "structure": {"cell": {"a": 6.846}, "sites": [["Cu", "4a", 0, 0, 0], ["Cu", "16e", 0.6255, 0.6255, 0.6255], ["Sn", "4c", 0.25, 0.25, 0.25]], "relaxed_in": "r²SCAN", "starting_structure": "a calculated one from the Open Quantum Materials Database"}, "values": {"sites": {"Cu1": {"Vzz_1e21_V_per_m2": 0.0}, "Cu2": {"Vzz_1e21_V_per_m2": -6.86, "asymmetry": 0.0, "Vzz_axis": "along ⟨111⟩", "isotope": "63Cu", "quadrupole_coupling_size_MHz": 36.5, "highest_NQR_line_MHz": 18.3}, "Sn": {"Vzz_1e21_V_per_m2": 0.0}}}, "ground_state": {"method": "r²SCAN", "program": "dft", "energy_above_hull_meV_per_atom": 89, "magnetic_order": "none"}, "notes_on_the_results": {"notes": ["By Löwdin's projections, Cu2's d orbitals hold 9.78 electrons, and dxy + dx²−y² − (dxz + dyz)/2 − dz² is +0.01, with z along the axis of Vzz. These counts move charge from anions to cations, so they compare only between sites with like neighbours, and to about 0.03 electron. A positive imbalance makes Vzz more positive, but uneven p orbitals, which aren't counted, often outweigh it.", "The remaining notes are on the crystal's structure and ground state.", "Another structure of this formula, one from our own calculations in space group P-62m, lies 48 meV per atom below the crystal."]}, "run_times": {"this_property": ["r²SCAN single point with electric field gradients, 2 runs (6 atoms): 27 s (13×13×13 k-mesh) and 41 s (17×17×17 k-mesh) on 4 vCPUs (Intel Xeon).", "r²SCAN single point (6 atoms, 10×10×10 k-mesh): 26 s on 4 vCPUs (Intel Xeon).", "Together these used 6.3 vCPU-minutes."]}}